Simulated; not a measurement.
{"formula": "K4Pa3NbO12", "space_group": "Im-3m", "property": "band gap", "method": {"name": "HSE06, without phonons or spin–orbit coupling, but for the values that name the coupling", "program": "dft", "known_error": "In our three tests on gaps that end in an empty f level, HSE06 without spin–orbit coupling lay 0 to 1.1 eV above the measured optical gap."}, "notes": ["Whether the gap is direct is left open, since the calculated cell is nearly 4 copies of a smaller one, whose bands it folds together.", "The change that spin–orbit coupling makes to the gap is from HSE06 made self-consistent with it.", "The remaining notes are on the crystal's structure and ground state.", "Few compounds of Pa have been made, so a missing competing phase is likelier than usual."], "values": {"band_gap_eV": 4.79, "gap_type": null, "least_direct_gap_eV": null, "band_gap_with_spin_orbit_eV": 4.53}, "structure": {"cell": {"a": 8.538}, "sites": [["K", "8c", 0.25, 0.25, 0.25], ["Pa", "6b", 0, 0.5, 0.5], ["Nb", "2a", 0, 0, 0], ["O", "12d", 0.25, 0, 0.5], ["O", "12e", 0.2378, 0, 0]], "relaxed_in": "r²SCAN", "starting_structure": "a calculated one from the Alexandria database"}, "ground_state": {"method": "r²SCAN", "program": "dft", "energy_above_hull_meV_per_atom": 26, "band_gap_eV": 3.58, "band_gap_with_spin_orbit_eV": 3.19, "magnetic_order": "none"}, "run_times": {"this_property": ["HSE06 single point with band energies, 2 runs (20 atoms, 3×3×3 k-mesh): 19 s (bands at 1 k-point) and 37 s (bands at 4 k-points) on 16 vCPUs (AMD EPYC).", "HSE06+SOC single point with band energies (20 atoms, 3×3×3 k-mesh, bands at 1 k-point): 2.8 min on 32 vCPUs (Intel Xeon).", "Together these used 1.7 vCPU-hours."]}}